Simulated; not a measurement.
{"material": "Ho on AlGaAs₂(110)", "family": "semiconductors under one contact", "design": {"semiconductor": "AlGaAs2", "face": "(110)", "contact": "Ho"}, "name": "Ho on AlGaAs₂(110)", "semiconductor": "AlGaAs2", "semiconductor_face": "(110)", "contact": "Ho", "contact_structure": "hcp", "contact_space_group": "P6_3/mmc", "spin": "none, so any magnetic order is left out", "terminating_element": null, "segregated_element": null, "method": "Periodic cells of alternating semiconductor and contact, each with two interfaces and its own orientation of the contact, which takes the strain. The learned potential PET-MAD chose each cell's endings and arrangement. Our DFT code then relaxed all but the semiconductor's middle in r²SCAN (PAW, 480 eV). A barrier joins r²SCAN's Fermi level to the bulk's HSE06 band edges through the electrostatic potential in that middle, with spin–orbit coupling in the valence edge. It and the interface energy are means of the cell's two interfaces. The interface energy is against the bulk semiconductor and the strained contact, whose strain energy is r²SCAN's, at the chemical potentials given, which are in the middle of any range that is left free, and against the pure element for any added atoms. What any stress in that crystal adds to their difference is taken out. The comparison with measurements doesn't test that strain energy. The interface energy with no reservoir has each cell at the potentials that favour it least, of those that the two crystals allow with the difference between the two mixed elements held as given. A relaxation has settled once its forces are under 0.12 eV/Å and the next step promises under 0.03 eV, or once they are under 0.35 eV/Å and two steps have gained under 0.03 eV.", "check_against_measurements": {"summary": "The calculated electron barriers were compared with 84 published values, for cleanly laid metals and a few silicides on 16 semiconductors, and their difference between two semiconductors under one contact was 0.42 eV off (root mean square), or 0.38 eV without two partly finished cases. Diamond, SiC, GaN and ZnO were then set aside, as their barriers had been 0.6 to 1.2 eV off in separate checks of changing the contact, and on the other eleven it was 0.30 eV off, against 0.58 eV for predicting none, with barriers that were 0.16 eV too low on average, and nearly 0.4 eV on ZnS, ZnTe and CdTe. The difference between two contacts on one III–V crystal was worse than predicting none, and so was that between two nitrides or other such compounds on Si or Ge. On Ge, counting a later comparison, six of the seven contacts that were calculated under 0.35 eV measure 0.49 to 0.60. The ordered alloys, InAs, GaSb, AlSb, AlP, BP, BAs, BeTe, CdSe, the polar faces of CdS, compound contacts on any of these but Si and Ge, hole barriers, interface energies and the effect of changing the face are unchecked.", "properties": {"electron barrier": {"bar": "missed, with an error in a change of 0.42 eV, against a bar of 0.40 and 1.50 for predicting no change, once two partly finished cases are counted", "least_change_taken_as_resolved": "0.45 eV"}}, "failed": {"a barrier's change between two contacts on one III–V crystal": "an error in a change of 0.22 eV, against a bar of 0.40 and 0.17 for predicting no change", "a barrier's change between two nitrides or other such compounds on Si or Ge": "an error in a change of 0.36 eV, against a bar of 0.40 and 0.26 for predicting no change"}}, "notes": ["arsenic's chemical potential is against its layers as r²SCAN relaxed them, which lie much further apart than in grey arsenic", "the 4f electrons of Ho are held in the core, as for a trivalent atom", "every interface is clean and at 0 K; the search lets the outer 3 to 4 Å of each crystal mix, which for a reactive metal can take up most or all of the contact, as that may be only 11 Å thick", "the search is short and can miss the lowest arrangement, and the barriers have no image lowering or band bending", "the k-mesh is shifted to leave out the zone's centre, so states at a band's very edge aren't sampled; a negative barrier means that the Fermi level lies in the band, and its size is rough", "VASP supplied the band edges' small steps from the k-mesh to the true extrema, and the spin–orbit shift", "the learned potential was given Y in place of Ho", "the two mixed elements' chemical potentials differ as the energies of formation of AlAs and GaAs do, or as nearly as the contact allows", "AlGaAs₂ is an ordered crystal, which stands for the alloy with equal parts", "a parent compound's calculated gap is 0.2 to 0.4 eV too narrow, so this crystal's is probably narrower than the real alloy's"], "caution": "Some of these results are doubtful; see the notes after them.", "electron_barrier_eV": 0.55, "hole_barrier_eV": 1.19, "hse06_band_gap_eV": 1.74, "interface_energy_J_per_m2": -3.05, "interface_energy_with_no_reservoir_J_per_m2": -2.73, "values_are": "means over the cells", "cells_without_a_result": 0, "barrier_standard_error_eV": 0.14, "barrier_standard_error_is": "from the 0.14 eV by which such a contact's cells usually scatter", "chemical_potentials_against_the_elements_eV": {"Al": -0.79, "Ga": -0.45, "As": -0.45, "Ho": 0.0}, "cells": [{"contact_face": "(10-11)", "contact_strains_percent": [5.1, -5.9], "area_angstrom2": 45.5, "formula": "Al14As32Ga14Ho20", "electron_barrier_eV": 0.55, "hole_barrier_eV": 1.19, "interface_energy_J_per_m2": -3.05, "rough_electron_barriers_at_the_semiconductors_upper_and_lower_faces_from_the_field_in_its_middle_eV": [0.49, 0.61], "k_mesh": [4, 4, 1], "largest_force_eV_per_angstrom": 0.091, "relaxation_settled": true, "thickest_mixed_layer_angstrom": 6.7, "contact_atoms": 20, "contact_atoms_over_3.6_angstrom_from_the_semiconductors": 0, "structure_from_the_learned_potential": {"lattice_angstrom": [[4.015, 5.667, 0.0], [-4.015, 5.667, 0.0], [0.838, 0.326, 43.175]], "species": ["Ga", "Ho", "As", "Ho", "Ho", "As", "As", "Ho", "Ho", "Ho", "Ho", "Al", "Al", "As", "As", "As", "As", "Ga", "Ga", "Al", "Al", "As", "As", "Ga", "As", "Ga", "As", "Al", "Al", "As", "As", "Ga", "As", "Ga", "As", "Al", "Al", "As", "As", "Ga", "As", "Ga", "As", "Al", "Al", "As", "As", "Ga", "As", "Ga", "As", "As", "As", "Al", "Al", "Ga", "Ga", "As", "As", "As", "As", "Al", "Al", "Ho", "Ho", "Ho", "As", "Ho", "As", "Ho", "Ho", "Ga", "Ho", "As", "Ho", "Ho", "Ho", "Ho", "Ho", "Ho"], "cartesian_positions_angstrom": [[-0.291, 1.465, -19.561], [0.943, 3.753, -18.034], [-0.377, 8.432, -17.902], [2.072, 7.094, -17.187], [-2.035, 5.883, -17.671], [0.067, 5.541, -15.723], [4.064, 5.841, -15.567], [-0.122, 8.579, -14.932], [0.006, 2.877, -14.574], [-1.952, 5.677, -13.629], [1.994, 5.712, -13.638], [-1.908, 8.409, -12.256], [1.924, 8.419, -12.23], [0.008, 10.018, -12.033], [0.02, 4.236, -11.993], [-1.986, 7.096, -10.104], [1.991, 7.094, -10.094], [0.001, 5.656, -9.971], [0.004, 11.375, -9.97], [-1.999, 8.489, -8.039], [2.002, 8.491, -8.034], [0.002, 9.906, -8.025], [0.002, 4.217, -8.014], [4.015, 5.667, -6.022], [-2.007, 7.089, -6.022], [0.0, 5.667, -6.022], [2.007, 7.089, -6.022], [2.007, 2.833, -4.015], [2.007, 8.5, -4.015], [0.0, 9.911, -4.015], [0.0, 4.245, -4.015], [4.015, 5.667, -2.007], [-2.007, 7.089, -2.007], [0.0, 5.667, -2.007], [2.007, 7.089, -2.007], [-2.007, 8.5, 0.0], [2.007, 8.5, 0.0], [0.0, 9.911, 0.0], [0.0, 4.245, 0.0], [4.015, 5.667, 2.007], [-2.007, 7.089, 2.007], [0.0, 5.667, 2.007], [2.007, 7.089, 2.007], [-2.007, 8.5, 4.015], [2.007, 8.5, 4.015], [0.0, 9.911, 4.015], [0.0, 4.245, 4.015], [4.015, 5.667, 6.022], [-2.007, 7.089, 6.022], [0.0, 5.667, 6.022], [2.007, 7.089, 6.022], [-0.005, 9.898, 8.009], [-0.002, 4.218, 8.016], [1.998, 8.489, 8.04], [-2.006, 8.485, 8.044], [-0.005, 11.376, 9.935], [-0.003, 5.669, 9.961], [-1.998, 7.089, 10.119], [1.99, 7.096, 10.115], [-0.025, 9.991, 11.957], [0.001, 4.197, 11.956], [1.928, 8.461, 12.246], [-1.946, 8.457, 12.256], [1.934, 5.762, 13.464], [-1.963, 5.73, 13.413], [0.098, 2.955, 14.746], [4.076, 5.805, 15.309], [-0.109, 8.608, 14.87], [-0.148, 5.698, 15.603], [-2.22, 6.453, 17.456], [2.086, 6.544, 17.029], [-1.089, 9.197, 17.742], [0.178, 3.967, 18.504], [1.955, 10.882, 20.092], [1.011, 8.293, 19.649], [2.234, 2.08, 21.326], [3.011, 5.494, 20.076], [0.504, 10.327, 22.867], [1.595, 7.044, 23.016], [-0.171, 4.316, 22.108]]}, "structure_relaxed_in_r2scan": {"lattice_angstrom": [[4.015, 5.667, 0.0], [-4.015, 5.667, 0.0], [0.766, 0.216, 42.895]], "species": ["Ga", "Ho", "As", "Ho", "Ho", "As", "As", "Ho", "Ho", "Ho", "Ho", "Al", "Al", "As", "As", "As", "As", "Ga", "Ga", "Al", "Al", "As", "As", "Ga", "As", "Ga", "As", "Al", "Al", "As", "As", "Ga", "As", "Ga", "As", "Al", "Al", "As", "As", "Ga", "As", "Ga", "As", "Al", "Al", "As", "As", "Ga", "As", "Ga", "As", "As", "As", "Al", "Al", "Ga", "Ga", "As", "As", "As", "As", "Al", "Al", "Ho", "Ho", "Ho", "As", "Ho", "As", "Ho", "Ho", "Ga", "Ho", "As", "Ho", "Ho", "Ho", "Ho", "Ho", "Ho"], "cartesian_positions_angstrom": [[-0.243, 1.591, -19.477], [0.981, 3.856, -17.948], [-0.388, 8.462, -17.868], [2.094, 7.131, -17.133], [-2.002, 5.964, -17.511], [0.061, 5.654, -15.602], [4.028, 5.867, -15.491], [-0.118, 8.634, -14.91], [-0.024, 2.939, -14.595], [-1.954, 5.702, -13.565], [1.997, 5.709, -13.566], [-1.93, 8.383, -12.267], [1.893, 8.37, -12.23], [-0.0, 9.976, -12.037], [-0.008, 4.188, -11.988], [-1.99, 7.101, -10.094], [1.986, 7.087, -10.072], [-0.009, 5.653, -9.988], [0.004, 11.369, -9.996], [-2.001, 8.486, -8.05], [1.997, 8.487, -8.044], [-0.002, 9.909, -8.021], [-0.003, 4.218, -8.007], [4.015, 5.667, -6.022], [-2.007, 7.089, -6.022], [0.0, 5.667, -6.022], [2.007, 7.089, -6.022], [2.007, 2.833, -4.015], [2.007, 8.5, -4.015], [0.0, 9.911, -4.015], [0.0, 4.245, -4.015], [4.015, 5.667, -2.007], [-2.007, 7.089, -2.007], [0.0, 5.667, -2.007], [2.007, 7.089, -2.007], [-2.007, 8.5, 0.0], [2.007, 8.5, 0.0], [0.0, 9.911, 0.0], [0.0, 4.245, 0.0], [4.015, 5.667, 2.007], [-2.007, 7.089, 2.007], [0.0, 5.667, 2.007], [2.007, 7.089, 2.007], [-2.007, 8.5, 4.015], [2.007, 8.5, 4.015], [0.0, 9.911, 4.015], [0.0, 4.245, 4.015], [4.015, 5.667, 6.022], [-2.007, 7.089, 6.022], [0.0, 5.667, 6.022], [2.007, 7.089, 6.022], [-0.003, 9.915, 8.008], [0.002, 4.224, 8.019], [1.996, 8.493, 8.054], [-1.998, 8.486, 8.062], [-0.002, 11.421, 9.939], [0.004, 5.661, 10.002], [-1.979, 7.118, 10.132], [1.98, 7.125, 10.114], [-0.013, 10.045, 11.954], [0.002, 4.123, 11.962], [1.858, 8.466, 12.284], [-1.873, 8.477, 12.307], [1.92, 5.791, 13.37], [-1.921, 5.766, 13.33], [0.082, 3.096, 14.791], [4.091, 5.961, 15.18], [-0.045, 8.744, 14.888], [-0.118, 5.859, 15.466], [-2.199, 6.294, 17.355], [2.102, 6.402, 16.964], [-1.136, 9.141, 17.701], [0.185, 3.86, 18.609], [1.907, 10.888, 20.037], [0.996, 8.298, 19.485], [2.255, 2.131, 21.137], [2.946, 5.47, 20.033], [0.538, 10.311, 22.708], [1.598, 7.04, 22.835], [-0.159, 4.312, 21.976]]}}], "notes_on_the_results": {"notes": ["in cell 1 the two interfaces together are rich in the semiconductor's anions, as the search could choose among a face's endings and add atoms; a real contact with fewer to draw on could have another barrier", "in cell 1 none of the contact's atoms is clear of the semiconductor's, so the Fermi level is the reacted layer's, which needn't be a metal", "a thin film of so reactive a metal may not keep the strain whose energy is taken out of the interface energy, and that strain energy is worth about 0.10 J/m², or 3% of the interface energy", "in its cell the two crystals have mixed, so the interface isn't abrupt: the barrier there is that of the mixed layer found, and not of the contact's own crystal and face, and the interface energy includes the heat of that reaction, as far as this thin cell and short search let it go", "the search could add or remove atoms at the chemical potentials given, as if from a reservoir, and the interface energy includes what that gained; had the two crystals been their only source, with pure elements left over or the alloy's proportions shifted, the same cells would give −2.73 J/m², or less if those elements reacted in turn", "in cell 1 the thin contact has sheared, changed its structure or lost its order, as most atoms in its middle have left its crystal's sites, and the interface energy includes what that gained", "the builds before hold a lanthanide's 4f shell in the core by pslibrary's PAW files with an added f projector; that projector was set by agreement with VASP, so a repeat in VASP isn't wholly independent"]}, "run_times": ["structure search with the learned potential PET-MAD, 4 runs (80 to 211 atoms): 304 to 984 s each on 16 vCPUs (AMD EPYC).", "r²SCAN relaxation in our DFT code (80 atoms): 177 s on 16 vCPUs (Intel Xeon).", "r²SCAN single point in our DFT code (80 atoms): 750 s on 16 vCPUs (Intel Xeon).", "r²SCAN relaxation of the bulk contact, strained and unstrained, in our DFT code (2 atoms): 63 s on 4 vCPUs (AMD EPYC)."]}